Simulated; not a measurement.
{"material": "amorphous SiO₂/largely crystalline HfO₂ with an oxide layer of 50% La and 50% Pm", "family": "dipole layers between amorphous silica and largely crystalline hafnia", "design": {"dopant": "La", "codopant": "Pm", "share": 50}, "added_cations_1e14_per_cm2": {"La": 3.63, "Pm": 3.63}, "method": "Learned potentials made this structure. NEP89 quenched the two films, and PET-MAD relaxed them, and then, with every mass set to 25 u, melted the middle of the stack at 5000 K, held it at 3200 K for 4.5 ps, cooled it to 1400 K in 9 ps and then to 100 K, and relaxed it. r²SCAN in our DFT code at 500 eV (PAW, Γ point, dipole correction) then relaxed it for up to 12 steps, towards 0.12 eV/Å. Atoms tagged 0 stayed where the potentials put them, and those tagged 2 moved as one body. The undoped stacks' and crystalline oxides' values were calculated beforehand in our DFT code, with the same PAW files. A threshold shift is the vacuum step of a blank, which is the same stack with a layer of HfO₂, less this stack's. The learned potential is poor for open 4f shells, so it melted La in place of Pm, and only the DFT relaxation tells the two apart. There Pm is trivalent, with its 4f electrons held in the core, so their levels are left out of the gap.", "check_against_measurements": "This method missed its check: for six elements, differences between mean shifts were 0.32 V off, where 0.25 was allowed and predicting no change gives 0.44. That supports a large change's direction, and not its size. The other quantities are unchecked. No measured shift was compared for Pm.", "limits": "There is no silicon channel, gate metal or fixed charge, and the layer was put at the interface by hand. The potentials have no explicit long-range electrostatics. PET-MAD's energies favour large dipoles more than r²SCAN's do, so it probably exaggerates differences between layers. The slab's free faces can set its gap. The melt's height is fixed by an assumed volume for each oxide, which the added thickness mostly repeats.", "note": "This is one small glass. Its step scatters from glass to glass by 0.6 to 1.2 V, depending on the layer, so only the mean of many is a prediction. A state's shares are as our DFT code divides it among the atoms, and another division would give other shares.", "caution": "Some of these results are doubtful; see the notes after them.", "zero_of_the_shifts": "The blank only adds HfO₂ to HfO₂, which should shift nothing, yet its vacuum step lies 0.26 ± 0.05 V from that of the stack with no layer, for an unknown cause. So the zero of these shifts is unsure by about that much, and those from the blank were mostly more negative than the measured ones.", "threshold_shift_of_all_cells_V": {"mean": -0.675, "standard_error": 0.064, "cells": 128, "mean_from_the_stack_with_no_layer": -0.411}, "r2SCAN": {"vacuum_step_hafnia_less_silica_eV": -0.438, "slab_gap_eV": 3.98, "highest_filled_state_shares": {"O": 0.95, "Si": 0.0, "Hf": 0.04, "Pm": 0.01, "La": 0.01}, "lowest_empty_state_shares": {"O": 0.07, "Si": 0.01, "Hf": 0.0, "Pm": 0.01, "La": 0.91}, "threshold_shift_V": -0.927, "largest_force_left_eV_per_angstrom": 0.342, "dopants": {"La": {"effective_coordination_number": 5.57, "oxygen_bond_angstrom": 2.405, "share_of_its_oxygens_on_Si": 0.42, "share_of_its_oxygens_on_Hf": 0.53}, "Pm": {"effective_coordination_number": 5.73, "oxygen_bond_angstrom": 2.379, "share_of_its_oxygens_on_Si": 0.43, "share_of_its_oxygens_on_Hf": 0.52}}, "Si_O_Si_bridges": 42, "oxygens_on_one_Si": 12, "O_O_bonds": 0}, "structure_from_the_learned_potentials": {"cell_angstrom": [10.5, 10.5, 29.0], "elements": "O O O O O Si Si O Si Si Si Si O O O O O O Si O O O Si O Si Si O Si Si O O O O O O Si O O O O Si O O O O Si Si Si O O O Si Si Si O O O O O O O Si O O O Si O O Si Si O O Hf O O O Hf Hf O O O O Hf O O Hf O O Hf O Hf O O O Hf O O O O O Hf Hf O O O O O O O Hf O O O O O O O Hf Hf Hf Hf O O O O O Hf O O Hf Hf O O Hf Hf O O Hf Hf O Hf Hf O O O O Pm Pm La Pm La O O O O La O La O O Pm O O O", "tags": "00011101110100101100001110110011101000110001010010101100001001111000111112211211212111211122221112222112222221121112112221112222221211211211122111111111111111111111", "positions_angstrom": [[0.65, 7.372, 8.534], [7.923, 1.244, 8.763], [8.606, 9.774, 5.75], [3.126, 5.402, 14.11], [3.028, 9.65, 10.566], [8.068, 6.518, 9.836], [7.054, 9.508, 6.193], [7.004, 6.5, 11.078], [8.231, 2.78, 9.105], [6.65, 5.878, 12.583], [3.577, 5.791, 7.125], [3.434, 8.348, 11.494], [9.646, 9.429, 8.058], [1.666, 3.479, 5.198], [8.931, 7.911, 10.071], [0.365, 2.667, 7.296], [8.052, 3.558, 16.296], [5.048, 8.498, 11.621], [6.63, 6.561, 6.928], [2.725, 1.775, 6.82], [2.504, 6.864, 6.526], [7.392, 6.573, 8.373], [3.437, 1.743, 12.123], [2.068, 1.352, 11.271], [9.608, 4.978, 13.153], [6.426, 0.661, 8.5], [5.888, 0.48, 9.999], [10.142, 4.22, 10.547], [10.016, 9.482, 6.49], [9.395, 3.806, 5.426], [9.713, 2.87, 9.75], [8.984, 5.235, 10.007], [3.931, 0.649, 13.185], [0.58, 0.2, 6.307], [6.974, 1.148, 12.242], [1.262, 1.297, 7.309], [8.175, 3.65, 7.738], [7.003, 2.709, 5.499], [7.013, 3.006, 10.231], [2.758, 7.149, 10.567], [0.353, 3.848, 6.15], [1.536, 0.612, 8.738], [5.041, 6.431, 7.217], [4.651, 2.275, 11.18], [3.737, 4.37, 6.379], [9.324, 8.898, 15.048], [5.783, 1.675, 5.808], [3.136, 2.977, 5.814], [9.944, 3.756, 12.099], [4.432, 2.27, 5.081], [3.347, 3.03, 13.181], [7.929, 3.869, 6.152], [2.494, 5.614, 10.138], [1.756, 0.07, 10.252], [6.676, 9.743, 7.766], [6.801, 7.912, 6.023], [5.627, 1.62, 7.443], [6.175, 0.134, 5.367], [9.612, 9.097, 16.671], [0.434, 5.36, 6.766], [0.163, 8.031, 6.073], [10.242, 8.552, 9.277], [0.456, 9.528, 10.38], [10.29, 6.264, 12.49], [2.874, 8.167, 13.004], [0.928, 6.899, 6.979], [2.892, 5.455, 8.557], [7.207, 5.324, 6.041], [6.183, 1.796, 11.001], [3.762, 4.606, 12.855], [1.031, 4.9, 10.162], [3.246, 4.806, 11.329], [8.52, 0.372, 19.759], [1.336, 0.264, 21.906], [10.08, 8.369, 23.916], [6.535, 6.724, 20.2], [6.508, 7.835, 18.354], [3.084, 1.681, 22.389], [8.195, 9.789, 14.251], [10.19, 1.455, 20.34], [6.585, 0.311, 23.861], [0.316, 9.21, 14.413], [10.082, 6.929, 22.392], [2.969, 9.438, 20.016], [4.664, 6.531, 18.212], [8.375, 5.4, 19.816], [4.832, 8.044, 22.102], [6.491, 7.859, 16.395], [1.312, 0.2, 19.748], [8.601, 1.516, 18.162], [4.833, 9.517, 23.491], [8.344, 5.516, 21.907], [3.083, 0.312, 23.862], [8.33, 8.041, 22.105], [3.037, 2.755, 18.463], [3.044, 1.485, 20.238], [4.945, 9.077, 18.572], [6.579, 8.37, 23.919], [4.832, 2.795, 22.099], [6.584, 5.56, 23.861], [4.833, 4.267, 23.49], [1.297, 5.321, 19.684], [1.418, 9.286, 18.076], [10.086, 5.56, 23.866], [3.083, 5.562, 23.864], [3.084, 8.372, 23.917], [8.344, 0.264, 21.907], [1.335, 5.514, 21.907], [10.085, 0.31, 23.864], [3.704, 5.094, 16.398], [9.992, 6.751, 20.27], [8.333, 2.793, 22.104], [6.723, 4.23, 19.572], [3.055, 4.142, 20.022], [1.831, 4.367, 17.81], [1.332, 8.042, 22.106], [7.91, 9.118, 18.906], [3.016, 7.933, 18.583], [3.081, 6.932, 22.391], [6.58, 6.931, 22.392], [1.333, 9.517, 23.492], [3.054, 6.696, 20.208], [10.165, 1.564, 15.481], [4.618, 4.05, 18.004], [4.838, 0.268, 21.906], [10.085, 3.12, 23.913], [8.333, 9.516, 23.491], [6.581, 3.121, 23.915], [1.336, 2.792, 22.102], [1.335, 4.266, 23.491], [9.995, 8.114, 18.489], [3.085, 3.12, 23.916], [6.552, 1.076, 20.134], [4.859, 5.225, 19.75], [6.582, 1.683, 22.391], [10.005, 4.308, 19.361], [2.995, 7.099, 16.304], [8.336, 4.266, 23.491], [4.653, 0.173, 19.781], [4.52, 1.336, 18.161], [4.237, 1.465, 15.062], [10.084, 1.679, 22.39], [4.834, 5.517, 21.905], [1.167, 6.862, 18.383], [6.54, 7.195, 13.51], [3.644, 10.228, 15.724], [4.665, 8.084, 14.968], [6.564, 2.521, 17.788], [7.087, 9.138, 12.075], [8.225, 1.823, 14.406], [1.256, 0.006, 16.1], [10.158, 9.498, 19.885], [6.126, 1.603, 15.429], [5.378, 5.44, 15.595], [8.38, 6.559, 18.109], [7.681, 5.833, 15.715], [1.418, 1.51, 18.104], [10.212, 3.154, 17.156], [7.915, 4.993, 13.161], [5.377, 4.894, 12.683], [1.145, 6.962, 14.176], [9.205, 7.309, 14.851], [10.071, 4.696, 14.658], [3.311, 2.921, 16.106]]}, "structure_after_r2SCAN": {"cell_angstrom": [10.5, 10.5, 29.0], "elements": "O O O O O Si Si O Si Si Si Si O O O O O O Si O O O Si O Si Si O Si Si O O O O O O Si O O O O Si O O O O Si Si Si O O O Si Si Si O O O O O O O Si O O O Si O O Si Si O O Hf O O O Hf Hf O O O O Hf O O Hf O O Hf O Hf O O O Hf O O O O O Hf Hf O O O O O O O Hf O O O O O O O Hf Hf Hf Hf O O O O O Hf O O Hf Hf O O Hf Hf O O Hf Hf O Hf Hf O O O O Pm Pm La Pm La O O O O La O La O O Pm O O O", "tags": "00011101110100101100001110110011101000110001010010101100001001111000111112211211212111211122221112222112222221121112112221112222221211211211122111111111111111111111", "positions_angstrom": [[0.65, 7.372, 8.534], [7.923, 1.244, 8.763], [8.606, 9.774, 5.75], [2.587, 5.503, 13.652], [2.995, 9.531, 10.27], [7.978, 6.55, 9.856], [7.054, 9.508, 6.193], [6.746, 6.509, 10.915], [8.156, 2.802, 9.113], [6.426, 5.938, 12.434], [3.577, 5.791, 7.125], [3.189, 8.394, 11.443], [9.646, 9.429, 8.058], [1.666, 3.479, 5.198], [8.864, 7.92, 10.021], [0.365, 2.667, 7.296], [7.336, 4.392, 15.924], [4.698, 8.604, 11.993], [6.63, 6.561, 6.928], [2.725, 1.775, 6.82], [2.504, 6.864, 6.526], [7.392, 6.573, 8.373], [3.347, 1.659, 12.245], [2.02, 1.152, 11.384], [9.306, 5.269, 13.072], [6.426, 0.661, 8.5], [5.844, 0.489, 9.984], [10.022, 4.297, 10.585], [10.016, 9.482, 6.49], [9.395, 3.806, 5.426], [9.584, 2.891, 9.879], [8.807, 5.208, 10.01], [3.795, 0.682, 13.45], [0.58, 0.2, 6.307], [6.812, 1.435, 12.19], [1.262, 1.297, 7.309], [8.175, 3.65, 7.738], [7.003, 2.709, 5.499], [6.793, 3.056, 10.048], [2.752, 7.006, 10.686], [0.353, 3.848, 6.15], [1.536, 0.612, 8.738], [5.041, 6.431, 7.217], [4.453, 2.166, 11.173], [3.737, 4.37, 6.379], [8.852, 9.544, 14.824], [5.783, 1.675, 5.808], [3.136, 2.977, 5.814], [9.925, 4.019, 12.18], [4.432, 2.27, 5.081], [3.233, 3.041, 13.183], [7.929, 3.869, 6.152], [2.397, 5.551, 10.091], [1.724, 0.01, 10.226], [6.676, 9.743, 7.766], [6.801, 7.912, 6.023], [5.627, 1.62, 7.443], [6.175, 0.134, 5.367], [9.057, 10.018, 16.364], [0.434, 5.36, 6.766], [0.163, 8.031, 6.073], [10.198, 8.525, 9.275], [0.418, 9.493, 10.374], [9.667, 6.619, 12.283], [2.269, 8.568, 12.752], [0.928, 6.899, 6.979], [2.892, 5.455, 8.557], [7.207, 5.324, 6.041], [6.006, 1.89, 10.907], [3.482, 4.618, 12.669], [0.867, 5.005, 10.084], [3.11, 4.52, 11.098], [7.877, 1.354, 19.366], [0.691, 1.301, 21.489], [9.435, 9.406, 23.5], [5.912, 7.72, 19.79], [5.899, 8.845, 17.934], [2.438, 2.717, 21.973], [7.682, 10.336, 14.027], [9.54, 2.485, 19.917], [5.939, 1.347, 23.444], [-0.186, 9.828, 14.11], [9.436, 7.966, 21.976], [2.354, 10.498, 19.686], [4.021, 7.665, 17.831], [7.731, 6.402, 19.416], [4.186, 9.08, 21.686], [5.837, 8.812, 15.979], [0.647, 1.23, 19.368], [7.94, 2.451, 17.76], [4.187, 10.554, 23.074], [7.698, 6.552, 21.49], [2.437, 1.348, 23.446], [7.684, 9.078, 21.688], [2.399, 3.729, 18.034], [2.438, 2.533, 19.802], [4.406, 10.105, 18.351], [5.933, 9.406, 23.502], [4.187, 3.832, 21.682], [5.939, 6.596, 23.445], [4.187, 5.303, 23.073], [0.682, 6.324, 19.231], [0.749, 10.284, 17.8], [9.44, 6.597, 23.45], [2.437, 6.598, 23.447], [2.438, 9.408, 23.5], [7.698, 1.3, 21.49], [0.69, 6.55, 21.49], [9.439, 1.346, 23.447], [2.94, 5.724, 15.732], [9.366, 7.758, 19.862], [7.688, 3.829, 21.687], [6.09, 5.259, 19.073], [2.427, 5.185, 19.565], [1.209, 5.285, 17.338], [0.687, 9.079, 21.689], [7.318, 10.104, 18.517], [2.433, 9.052, 18.294], [2.436, 7.968, 21.975], [5.935, 7.967, 21.976], [0.688, 10.553, 23.075], [2.433, 7.737, 19.826], [9.512, 2.368, 15.112], [3.978, 5.01, 17.527], [4.192, 1.304, 21.489], [9.439, 4.156, 23.497], [7.688, 10.552, 23.075], [5.936, 4.158, 23.499], [0.69, 3.829, 21.686], [0.69, 5.302, 23.074], [9.395, 9.095, 18.198], [2.44, 4.157, 23.499], [5.905, 2.157, 19.708], [4.201, 6.281, 19.27], [5.936, 2.719, 21.974], [9.378, 5.349, 18.908], [2.165, 7.56, 15.523], [7.691, 5.302, 23.074], [4.044, 1.218, 19.406], [3.905, 2.232, 17.624], [3.734, 1.879, 15.351], [9.439, 2.716, 21.973], [4.188, 6.553, 21.488], [0.615, 7.871, 17.977], [6.5, 7.297, 13.284], [2.957, 10.613, 15.885], [3.93, 8.761, 14.639], [5.958, 3.492, 17.513], [6.854, 9.322, 12.119], [7.503, 2.385, 14.262], [0.572, 0.864, 15.735], [9.514, 10.511, 19.573], [5.608, 2.221, 15.444], [4.638, 6.432, 15.2], [7.74, 7.565, 17.735], [6.983, 6.651, 15.52], [0.775, 2.471, 17.705], [9.58, 4.063, 16.74], [7.63, 4.937, 13.008], [5.085, 5.037, 12.617], [0.502, 7.586, 13.874], [8.781, 7.947, 14.77], [9.835, 5.364, 14.585], [2.622, 3.511, 15.796]]}, "notes_on_the_results": {"known_limit": "Where our DFT code holds a lanthanide's 4f shell in the core, it uses pslibrary's PAW files with an added f projector. That projector was set by agreement with VASP, so a repeat in VASP isn't wholly independent. "}, "run_times": ["melt and quench of 2 cells with the learned potential PET-MAD, 64 runs (164 atoms): 2,078 to 4,706 s each on 4 vCPUs (AMD EPYC, Intel Xeon).", "r²SCAN relaxation in our DFT code, 128 runs (164 atoms): 149 to 1,070 s each on 16 vCPUs (AMD EPYC, Intel Xeon).", "HSE06 single point in our DFT code, 4 runs (164 atoms): 526 to 915 s each on 16 vCPUs (AMD EPYC, Intel Xeon)."]}